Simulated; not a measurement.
{"formula": "Bi2NiMnO6", "space_group": "P2_1/c", "property": "effective masses", "method": {"name": "r²SCAN+U without spin–orbit coupling or phonons, as the bare bands' conductivity masses, averaged over each edge's carriers at 300 K", "program": "The DFT code and BoltzTraP2 26.3.1", "known_error": "We have no test on magnets, whose masses depend strongly on the functional and the U."}, "notes": ["A carrier's mass is the harmonic mean over directions.", "The distance to the next band is the least at one k-point, among the states within 0.1 eV of the edge.", "A density-of-states mass is that of one band with both spins which would hold as many carriers.", "Spin–orbit coupling on its heavy atoms can change the masses markedly.", "The moments are held in their order, which a real crystal may have lost at 300 K. Another order, even of nearly the same energy, can halve or double a heavy mass.", "These masses can depend strongly on the U, and with the same U two codes differed by a quarter in one of our tests. Real carriers in such a crystal may hop as small polarons, which are left out.", "Coordinates of k are in the reciprocal axes of the conventional cell.", "The remaining notes are on the crystal's structure and ground state.", "In our tests on oxides, the gap in r²SCAN with a U missed measured ones by 0.5 eV on average, and was about as often too wide as too narrow.", "r²SCAN+U can choose the wrong magnetic order, or give one to a crystal that really has none."], "caution": "Some of these results are doubtful; see the notes after them.", "structure": {"cell": {"a": 5.359, "b": 5.621, "c": 9.37, "beta": 124.76}, "sites": [["Bi", "4e", 0.2352, 0.0555, 0.7427], ["Ni", "2a", 0, 0, 0], ["Mn", "2d", 0.5, 0, 0.5], ["O", "4e", 0.1703, 0.1891, 0.4659], ["O", "4e", 0.2588, 0.7195, 0.4526], ["O", "4e", 0.3441, 0.0288, 0.2589]], "relaxed_in": "r²SCAN+U (U = 2.4 eV on Ni and 1.7 eV on Mn)", "starting_structure": "a calculated one from the Materials Project"}, "values": {"electron_mass_mₑ": 0.73, "electron_masses_by_direction_mₑ": {"at 21° from the normal to the bc plane": 0.59, "along b": 0.7, "at 21° from c": 1.0}, "electron_density_of_states_mass_mₑ": 0.51, "effective_density_of_conduction_states_at_300_K_per_cm3": 9.2e+18, "conduction_bottom_at": "Γ", "distance_to_the_next_conduction_band_of_its_spin_eV": 0.0, "distance_to_the_conduction_bottom_of_the_other_spin_eV": 1.16, "hole_mass_mₑ": 1.5, "hole_masses_by_direction_mₑ": {"at 19° from the normal to the ab plane": 1.1, "along b": 1.4, "at 19° from a": 2.8}, "hole_density_of_states_mass_mₑ": 2.4, "effective_density_of_valence_states_at_300_K_per_cm3": 9.2e+19, "valence_top_at": "near k = (0.17, 0.43, −0.21)", "distance_to_the_next_valence_band_of_its_spin_eV": 0.0, "distance_to_the_valence_top_of_the_other_spin_eV": 0.14}, "ground_state": {"method": "r²SCAN+U", "program": "dft", "energy_above_hull_meV_per_atom": 19, "magnetic_order": "ferromagnetic"}, "notes_on_the_results": {"notes": ["The gap of these bands, 1.10 eV, is well under HSE06's, 1.93, but HSE06 can overstate the gaps of such compounds, so either may be the nearer."]}, "run_times": {"this_property": ["r²SCAN+U single point with band energies, 7 runs (20 atoms, 200 k-points, spin-polarised): from 55 s (bands at 73 k-points) to 2.4 min (bands at 289 k-points) on 16 vCPUs, summing to 12 min.", "BoltzTraP2, band interpolation and Boltzmann transport (20 atoms, 8 bands, 642 irreducible k-points): 32 s on 4 vCPUs (AMD EPYC).", "Together these used 3.2 vCPU-hours."]}}